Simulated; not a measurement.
{"formula": "SrLaAgS3", "space_group": "C2/m", "property": "effective masses", "method": {"name": "r²SCAN+rVV10 without spin–orbit coupling or phonons, as the bare bands' conductivity masses, averaged over each edge's carriers at 300 K", "program": "The DFT code and BoltzTraP2 26.3.1", "known_error": "In our tests against HSE06 with spin–orbit coupling, r²SCAN's mean masses were 8% off for the electrons of 12 semiconductors and 13% off for the holes of nine, which were mostly too light."}, "notes": ["A carrier's mass is the harmonic mean over directions.", "The distance to the next band is the least at one k-point, among the states within 0.1 eV of the edge.", "Values are capped at 50 mₑ. A heavier mass is only rough, and the interpolation's noise can make it far too light.", "Coordinates of k are in the reciprocal axes of the conventional cell.", "The remaining notes are on the crystal's structure and ground state.", "r²SCAN+rVV10 puts Cu's and Ag's filled d levels too high, so such a compound's gap is typically 0.6 to 1.1 eV too narrow, and can close."], "values": {"electron_mass_mₑ": 0.49, "electron_masses_by_direction_mₑ": {"along c": 0.37, "along b": 0.4, "normal to the bc plane": 1.1}, "electron_density_of_states_mass_mₑ": 0.54, "effective_density_of_conduction_states_at_300_K_per_cm3": 9.9e+18, "conduction_bottom_at": "zone-boundary point k = (1, 0, 0)", "distance_to_the_next_conduction_band_eV": 0.59, "hole_mass_mₑ": 0.7, "hole_masses_by_direction_mₑ": {"along b": 0.36, "along c": 0.68, "normal to the bc plane": "over 50"}, "hole_density_of_states_mass_mₑ": 1.6, "effective_density_of_valence_states_at_300_K_per_cm3": 4.9e+19, "valence_top_at": "Γ", "distance_to_the_next_valence_band_eV": 0.39}, "structure": {"cell": {"a": 17.888, "b": 4.085, "c": 8.396, "beta": 104.45}, "sites": [["Ag", "4i", 0.0204, 0, 0.7096], ["Sr", "4i", 0.3707, 0, 0.9302], ["La", "4i", 0.3358, 0, 0.407], ["S", "2a", 0, 0, 0], ["S", "2d", 0, 0.5, 0.5], ["S", "4i", 0.1703, 0, 0.3518], ["S", "4i", 0.177, 0, 0.8358]], "relaxed_in": "r²SCAN+rVV10", "starting_structure": "a calculated one, made by putting other elements into a structure from the Materials Project or the Crystallography Open Database and relaxing it with the learned potential PET-OMat"}, "ground_state": {"method": "r²SCAN+rVV10", "program": "dft", "energy_above_hull_meV_per_atom": 49, "magnetic_order": "none"}, "notes_on_the_results": {"notes": ["Holes, whose edge lies at Γ: 0.36 mₑ along b, 0.68 along c and 100 normal to the bc plane, with a harmonic mean of 0.70. Their density-of-states mass, with all bands and valleys, is 1.57 mₑ. At the edge's own wavevector, the next band lies 0.49 eV lower. Among the states within 0.1 eV of the edge, that vertical distance falls to about 0.39 eV."]}, "run_times": {"this_property": ["r²SCAN+rVV10 single point with band energies, 5 runs (12 atoms, 36 k-points): from 9 s (bands at 58 k-points) to 19 s (bands at 320 k-points) on 16 vCPUs (AMD EPYC), summing to 70 s.", "r²SCAN+rVV10 single point with band energies (12 atoms, 36 k-points, bands at 14 k-points): 14 s on 4 vCPUs (AMD EPYC).", "BoltzTraP2, band interpolation and Boltzmann transport (12 atoms, 4 bands, 452 irreducible k-points): 29 s on 4 vCPUs (AMD EPYC).", "Together these used 22 vCPU-minutes."]}}